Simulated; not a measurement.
{"formula": "Pt2RhTe6", "space_group": "C2/m", "property": "electric field gradients and quadrupole couplings", "method": {"name": "r²SCAN+rVV10", "program": "dft", "known_error": "These runs use's own PAW data, which differ from the ground state's."}, "notes": ["The gradients are for atoms at rest. Vzz is the tensor's principal value of largest size. A site's number counts its element's sites in the structure's order.", "Spin–orbit coupling is left out, which can move the gradients at and beside Pt and Te. In our tests it moved some heavy elements' by next to nothing, and Bi's in Bi₂Se₃ by over half.", "We haven't compared a gradient at Pt with measurement, so the known error doesn't cover it."], "caution": "Some of these results are doubtful; see the notes after them.", "values": {"sites": {"Pt": {"Vzz_1e21_V_per_m2": 8.19, "asymmetry": 0.05, "Vzz_axis": "at 57° to its shortest bond (to Te)"}, "Rh": {"Vzz_1e21_V_per_m2": 3.91, "asymmetry": 0.24}, "Te1": {"Vzz_1e21_V_per_m2": -19.4, "asymmetry": 0.08}, "Te2": {"Vzz_1e21_V_per_m2": -4.4, "asymmetry": 0.1}, "Te3": {"Vzz_1e21_V_per_m2": 17.3, "asymmetry": 0.13}}}, "structure": {"cell": {"a": 12.018, "b": 3.959, "c": 10.987, "beta": 112.85}, "sites": [["Pt", "4i", 0.3338, 0, 0.6667], ["Rh", "2a", 0, 0, 0], ["Te", "4i", -0.0041, 0, 0.7582], ["Te", "4i", 0.3282, 0, 0.4197], ["Te", "4i", 0.3411, 0, 0.914]], "relaxed_in": "r²SCAN+rVV10", "starting_structure": "a calculated one from the Alexandria database"}, "ground_state": {"method": "r²SCAN+rVV10", "program": "dft", "energy_above_hull_meV_per_atom": 56, "magnetic_order": "none"}, "notes_on_the_results": {"notes": ["By Löwdin's projections in the DFT code, Pt's d orbitals hold 8.88 electrons, and dxy + dx²−y² − (dxz + dyz)/2 − dz² is −0.02, with z along the axis of Vzz. These counts move charge from anions to cations, so they compare only between sites with like neighbours, and to about 0.03 electron. A positive imbalance makes Vzz more positive, but uneven p orbitals, which aren't counted, often outweigh it.", "The gradient at Pt is what is left of large parts that cancel.", "At Rh, Te1, Te2 and Te3, a coarser mesh of k-points may change the gradient by up to a quarter, or by 0.04 × 10²¹ V/m² where it is small.", "The remaining notes are on the crystal's structure and ground state.", "The crystal lies 56 meV per atom above another structure of this formula, one built by analogy with a form of Ni₂RhTe₆, in space group P-31m.", "Spin–orbit coupling takes the ground state's density of states at the Fermi level from 0.35 to 0.25 per eV per atom."]}, "run_times": {"this_property": ["r²SCAN+rVV10 single point with electric field gradients (9 atoms, 1,800 k-points): 1.7 min on 16 vCPUs (Intel Xeon).", "r²SCAN+rVV10 single point with electric field gradients on a coarser k-mesh as a check (9 atoms, 800 k-points): 1.8 min on 4 vCPUs (Intel Xeon).", "r²SCAN+rVV10 single point (9 atoms, 432 k-points): 21 s on 16 vCPUs (AMD EPYC).", "Together these used 40 vCPU-minutes."]}}